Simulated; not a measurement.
{"formula": "TiFeP", "space_group": "Pnma", "property": "magnetic ordering temperature, exchange couplings and magnons", "method": {"name": "r²SCAN linear response, with a classical Monte Carlo", "program": "The DFT code and UppASD 6.0.2"}, "notes": ["The spins are turned slightly, with all the electrons free to relax, and the energy is mapped on E = −Σ J e·e over pairs of unit vectors, so a positive J favours parallel spins.", "The Curie–Weiss temperature is much rougher than an ordering temperature, and can have the wrong sign where couplings compete.", "A coupling's neighbours are the number of such pairs that an atom of its first site has, on average.", "The remaining notes are on the crystal's structure and ground state.", "r²SCAN puts the magnetic metals Cr, Fe and Co too low in energy beside many of their compounds, so one that has been made can seem unstable, most of all where that element is among its competing phases.", "r²SCAN can give a metal moments that are too large, or that the real one lacks, and can choose the wrong order."], "caution": "Some of these results are doubtful; see the notes after them.", "structure": {"cell": {"a": 6.114, "b": 3.433, "c": 7.189}, "sites": [["Ti", "4c", 0.0344, 0.25, 0.1692], ["Fe", "4c", 0.1355, 0.25, 0.5635], ["P", "4c", 0.2604, 0.25, 0.8689]], "relaxed_in": "r²SCAN", "starting_structure": "a calculated one from the Materials Project"}, "values": {"neel_temperature_K": 504, "mean_field_temperature_K": 782, "curie_weiss_temperature_K": 255, "model_keeps_the_order": true, "magnon_bandwidth_meV": 343, "fastest_magnon_speed_km_per_s": 50, "mean_spins_with_what_they_induce_μB": {"Fe": 1.79}, "chief_couplings": [{"pair": "Fe–Fe", "distance_Å": 2.55, "neighbours": 2, "spins": "parallel", "J_meV": 55.5}, {"pair": "Fe–Fe", "distance_Å": 3.43, "neighbours": 2, "spins": "parallel", "J_meV": 11.3}, {"pair": "Fe–Fe", "distance_Å": 4.07, "neighbours": 2, "spins": "opposed", "J_meV": -18.0}, {"pair": "Fe–Fe", "distance_Å": 4.22, "neighbours": 4, "spins": "opposed", "J_meV": 11.3}, {"pair": "Fe–Fe", "distance_Å": 4.86, "neighbours": 2, "spins": "parallel", "J_meV": 6.2}, {"pair": "Fe–Fe", "distance_Å": 5.32, "neighbours": 4, "spins": "opposed", "J_meV": -16.2}, {"pair": "Fe–Fe", "distance_Å": 6.44, "neighbours": 4, "spins": "opposed", "J_meV": 4.2}, {"pair": "Fe–Fe", "distance_Å": 6.44, "neighbours": 4, "spins": "opposed", "J_meV": -2.2}]}, "ground_state": {"method": "r²SCAN", "program": "dft", "energy_above_hull_meV_per_atom": 16, "magnetic_order": "antiferromagnetic"}, "notes_on_the_results": {"notes": ["In this calculation it is a metal.", "All of one atom's couplings add up to: Fe +202 meV. In such a sum each counts as positive where it favours this order. The model fades them out between 12 and 24 Å, and each sum is of the faded ones, though the chief couplings are given whole. In the model, parallel spins lie 68 meV per spin above this order, with the structure held.", "In the model this order is stable against every small turn, so no spiral, canting or other order lies lower.", "Couplings that oppose this order cancel 39% of those that favour it. The Monte Carlo's figure is sensitive to errors in that share.", "The magnons are from linear spin-wave theory without anisotropy. The long waves' speed in the slowest direction couldn't be settled. The higher magnons would be broadened by the electrons' spin flips.", "The response is on a k-mesh of 686 points, with a smearing of 0.1 eV.", "A metal's distant couplings converge slowly. In our test on 142 metals of up to 16 atoms, by the force theorem, a k-mesh 1.5 times as fine, with the couplings faded out by 36 Å, changed the mean-field temperature by a median 1%. It changed those stiffnesses and magnon speeds that we would give as values by a median 3%, and one in ten by over 14%, and it reversed the order's stability against small turns in 9 of the metals.", "The remaining notes are on the crystal's structure and ground state.", "The crystal lies 16 meV per atom above another structure of this formula, one from the Materials Project in space group P-62m."]}, "run_times": {"this_property": ["r²SCAN single point (12 atoms, 108 k-points, spin-polarised, light settings): 55 s on 4 vCPUs (Intel Xeon).", "r²SCAN single point with exchange couplings (12 atoms, 686 k-points, spin-polarised): 7.5 min on 16 vCPUs (Intel Xeon).", "UppASD, classical Heisenberg Monte Carlo temperature scan with the model's ground state and spin waves (4 spins and 3,072 couplings per cell, supercells of some thousands of spins): 6.5 min on 4 vCPUs (Intel Xeon).", "Together these used 2.5 vCPU-hours."]}}